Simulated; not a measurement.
{"material": "amorphous Co₇₁Hf₂₀Zr₉", "nominal_atomic_percent": {"Co": 71.0, "Hf": 20.0, "Zr": 9.0}, "how_its_cells_were_made": "The learned potential PET-OMat-S 1.0 cooled 4 melts of about 100 atoms (starting temperature 2000 to 2100 K) at 15 to 16 K/ps, with its pressure corrected to DFT's, to 45% of their starting temperature, and then to 300 K in a few ps. VASP, in r²SCAN at one k-point, with collinear spin from a ferromagnetic start, then relaxed each glass's atoms and volume at 0 K. So fast a quench leaves more disorder than a real glass has, and the composition may really crystallise or unmix.", "cell": "Number 4 of 4. One cell's values scatter about the glass's.", "atoms_in_the_cell": {"Co": 72, "Hf": 20, "Zr": 9}, "structure": {"method": "A learned potential's quench, relaxed in r²SCAN by VASP.", "cubic_cell_side_angstrom": 11.148, "positions_angstrom": {"Co": [[3.1, 8.33, 10.49], [4.96, 2.55, 3.19], [9.93, 6.64, 10.6], [8.47, 1.89, 4.94], [10.41, 2.77, 0.78], [3.96, 6.87, 1.09], [3.34, 1.49, 4.61], [6.74, 3.37, 4.36], [7.71, 5.65, 2.37], [4.18, 2.72, 10.26], [2.97, 3.78, 3.64], [2.06, 8.21, 1.72], [5.63, 6.25, 5.54], [3.57, 4.41, 1.24], [10.3, 7.01, 5.67], [5.96, 7.68, 1.99], [4.81, 0.0, 3.43], [1.25, 2.02, 3.95], [9.26, 8.78, 9.81], [5.44, 0.86, 0.66], [9.94, 7.45, 3.28], [0.57, 1.24, 7.64], [8.27, 4.89, 0.07], [0.24, 9.95, 2.69], [10.68, 4.4, 10.27], [10.45, 1.81, 9.63], [7.35, 11.01, 6.98], [6.16, 5.85, 0.45], [1.23, 3.72, 2.08], [6.57, 3.91, 9.61], [4.7, 7.97, 8.72], [9.84, 0.17, 6.39], [2.33, 7.17, 8.62], [8.96, 9.84, 2.61], [10.07, 4.66, 6.71], [1.7, 10.24, 0.64], [10.32, 2.83, 3.25], [2.37, 5.97, 2.62], [8.35, 3.34, 2.22], [1.13, 0.56, 10.07], [9.36, 0.97, 1.92], [6.86, 9.4, 8.84], [8.26, 6.36, 6.74], [2.56, 1.94, 8.73], [5.04, 10.17, 7.42], [3.17, 5.81, 4.89], [10.18, 9.33, 4.76], [0.64, 8.62, 6.98], [1.53, 6.09, 6.59], [8.83, 4.55, 8.82], [2.04, 4.76, 8.7], [4.4, 3.2, 7.93], [2.46, 10.44, 3.17], [5.64, 8.02, 10.82], [10.31, 0.51, 4.02], [0.6, 8.6, 10.01], [0.14, 3.48, 8.22], [6.64, 9.62, 2.89], [6.31, 7.95, 6.9], [0.6, 1.13, 1.88], [3.68, 10.32, 5.34], [3.92, 5.5, 7.18], [4.87, 10.07, 9.89], [10.87, 10.38, 8.48], [3.54, 0.85, 7.01], [8.65, 11.08, 9.04], [10.91, 8.18, 1.15], [10.77, 2.44, 5.65], [6.06, 9.73, 5.28], [8.14, 10.62, 4.76], [3.38, 0.54, 10.54], [4.57, 3.84, 5.39]], "Hf": [[8.29, 7.71, 1.06], [1.68, 3.15, 10.78], [2.2, 3.2, 6.39], [2.44, 10.1, 8.5], [3.52, 8.01, 6.5], [5.25, 5.33, 3.14], [4.35, 5.39, 9.84], [5.77, 1.36, 5.74], [4.22, 9.79, 1.24], [10.8, 6.51, 8.33], [7.19, 10.33, 0.13], [8.82, 2.17, 7.55], [5.91, 3.37, 0.89], [7.09, 1.06, 2.74], [7.6, 7.73, 4.31], [10.26, 10.63, 0.14], [1.22, 10.97, 5.57], [1.52, 6.24, 11.04], [5.86, 1.15, 8.95], [4.33, 8.2, 3.73]], "Zr": [[8.71, 4.79, 4.59], [6.6, 4.33, 7.08], [3.12, 1.58, 1.78], [10.29, 5.35, 1.76], [1.29, 7.98, 4.29], [7.4, 6.75, 9.24], [0.57, 4.88, 4.46], [8.24, 2.12, 10.79], [8.94, 8.9, 7.09]]}}, "density": {"method": "The volume that VASP's r²SCAN gave after the learned potential's quench.", "known_error": "Against 31 measured amorphous metals it was 3% high on average, and its root-mean-square error in a change was 9%.", "g_per_cm3": 10.3}}